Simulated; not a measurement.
{"formula": "La2MnPt3Sb4", "space_group": "P-4m2", "property": "electric field gradients and quadrupole couplings", "method": {"name": "r²SCAN", "program": "dft", "known_error": "These runs use the DFT code's usual PAW data, as the ground state did."}, "notes": ["The gradients are for atoms at rest. Vzz is the tensor's principal value of largest size. A coupling is the size of eQVzz/h, for the isotope's tabulated quadrupole moment Q (Stone, IAEA, INDC(NDS)-0833, 2021). A site's number counts its element's sites in the structure's order.", "Spin–orbit coupling is left out, which can move the gradients at and beside Pt and Sb. In our tests it moved some heavy elements' by next to nothing, and Bi's in Bi₂Se₃ by over half.", "The gradients are those of the magnetic state, whose order, uneven filling of the orbitals or slight distortion can give a site a gradient or an asymmetry that the structure's symmetry forbids. Where it makes a site's atoms differ, the largest is given. An NQR line leaves out the hyperfine field of that order, which would split it.", "The remaining notes are on the crystal's structure and ground state.", "r²SCAN can give a metal moments that are too large, or that the real one lacks, and can choose the wrong order."], "caution": "Some of these results are doubtful; see the notes after them.", "values": {"sites": {"La": {"Vzz_1e21_V_per_m2": 2.78, "asymmetry": 0.1, "isotope": "139La", "quadrupole_coupling_size_MHz": 13.8, "highest_NQR_line_MHz": 2.96}, "Mn": {"Vzz_1e21_V_per_m2": -2.12, "asymmetry": 0.0, "isotope": "55Mn", "quadrupole_coupling_size_MHz": 16.9, "highest_NQR_line_MHz": 5.06}, "Pt1": {"Vzz_1e21_V_per_m2": -2.37, "asymmetry": 0.0, "Vzz_axis": "along c"}, "Pt2": {"Vzz_1e21_V_per_m2": -4.54, "asymmetry": 0.04, "Vzz_axis": "along c (towards a neighbouring Sb)"}, "Sb1": {"Vzz_1e21_V_per_m2": -14.0, "asymmetry": 0.0, "isotope": "121Sb", "quadrupole_coupling_size_MHz": 184, "highest_NQR_line_MHz": 55.2}, "Sb2": {"Vzz_1e21_V_per_m2": -17.9, "asymmetry": 0.0, "isotope": "121Sb", "quadrupole_coupling_size_MHz": 235, "highest_NQR_line_MHz": 70.6}, "Sb3": {"Vzz_1e21_V_per_m2": -9.72, "asymmetry": 0.19, "isotope": "121Sb", "quadrupole_coupling_size_MHz": 128, "highest_NQR_line_MHz": 38.0}}}, "structure": {"cell": {"a": 4.624, "c": 10.834}, "sites": [["La", "2g", 0, 0.5, 0.2468], ["Mn", "1a", 0, 0, 0], ["Pt", "1b", 0.5, 0.5, 0], ["Pt", "2g", 0, 0.5, 0.6257], ["Sb", "1c", 0.5, 0.5, 0.5], ["Sb", "1d", 0, 0, 0.5], ["Sb", "2g", 0, 0.5, 0.8679]], "relaxed_in": "r²SCAN", "starting_structure": "a calculated one from the Alexandria database"}, "ground_state": {"method": "r²SCAN", "program": "dft", "energy_above_hull_meV_per_atom": 119, "magnetic_order": "antiferromagnetic"}, "notes_on_the_results": {"notes": ["At Pt2, a coarser mesh of k-points changes the gradient by 6%.", "By Löwdin's projections in the DFT code, Pt1's d orbitals hold 9.16 electrons, and dxy + dx²−y² − (dxz + dyz)/2 − dz² is 0.00, with z along the axis of Vzz; Pt2's d orbitals hold 9.09 electrons, and dxy + dx²−y² − (dxz + dyz)/2 − dz² is −0.02, with z along the axis of Vzz. These counts move charge from anions to cations, so they compare only between sites with like neighbours, and to about 0.03 electron. A positive imbalance makes Vzz more positive, but uneven p orbitals, which aren't counted, often outweigh it.", "The gradient at Pt1 and Pt2 is what is left of large parts that cancel.", "At La, Mn, Sb1, Sb2 and Sb3, a coarser mesh of k-points may change the gradient by up to a quarter, or by 0.04 × 10²¹ V/m² where it is small.", "We haven't compared a gradient at Pt1 and Pt2 with measurement, so the known error doesn't cover it."]}, "run_times": {"this_property": ["r²SCAN single point with electric field gradients (20 atoms, 392 k-points, spin-polarised): 2.6 min on 16 vCPUs (Intel Xeon).", "r²SCAN single point with electric field gradients on a coarser k-mesh as a check (20 atoms, 243 k-points, spin-polarised): 61 s on 16 vCPUs (Intel Xeon).", "r²SCAN single point (20 atoms, 256 k-points, spin-polarised): 1.9 min on 16 vCPUs (Intel Xeon).", "Together these used 87 vCPU-minutes."]}}